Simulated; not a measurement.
{"formula": "Ag2HgSiSe4", "space_group": "I-42m", "property": "spin–orbit splittings at the band edges", "method": {"name": "r²SCAN with spin–orbit coupling", "program": "dft", "known_error": "In our tests on 11 semiconductors with no atom heavier than tellurium, r²SCAN's split-off energies were typically 5% under the measured ones (in Carrier and Wei, arXiv:cond-mat/0403409), while its gaps are usually too narrow, and its spin splittings have had only one test against measurement (Sakano et al., arXiv:1205.3005)."}, "notes": ["The bands, and so the gap, were made self-consistent with spin–orbit coupling, with no atom moved.", "Coordinates of k are in the reciprocal axes of the conventional cell.", "The remaining notes are on the crystal's structure and ground state.", "The ground state's two gaps alone don't show whether spin–orbit coupling has inverted the bands.", "r²SCAN+rVV10 puts Cu's and Ag's filled d levels too high, so such a compound's gap is typically 0.6 to 1.1 eV too narrow, and can close."], "caution": "Some of these results are doubtful; see the notes after them.", "values": {"r²SCAN_gap_without_the_coupling_eV": 0.34, "r²SCAN_gap_with_the_coupling_eV": 0.35, "valence_top_at": "near k = (0.51, 0.49, 0)", "conduction_bottom_at": "Γ", "valence_spin_splitting_meV": 1, "valence_spin_splitting_coefficient_α_eV_Å": 0.07, "conduction_spin_splitting_meV": 0, "conduction_spin_splitting_coefficient_α_eV_Å": 0.13}, "structure": {"cell": {"a": 5.827, "c": 11.976}, "sites": [["Ag", "4d", 0, 0.5, 0.25], ["Hg", "2a", 0, 0, 0], ["Si", "2b", 0, 0, 0.5], ["Se", "8i", 0.22, 0.22, 0.3834]], "relaxed_in": "r²SCAN+rVV10", "starting_structure": "a calculated one, made by putting other elements into a structure from the Materials Project or the Crystallography Open Database and relaxing it with the learned potential PET-OMat"}, "ground_state": {"method": "r²SCAN+rVV10", "program": "dft", "energy_above_hull_meV_per_atom": 29, "magnetic_order": "none"}, "notes_on_the_results": {"notes": ["r²SCAN's gap with the coupling, 0.35 eV, is well under HSE06's with spin–orbit coupling, 0.91, which can make the spin splittings many times too large.", "Without the coupling, neither edge is a threefold level that lies clear of the other bands, so no split-off energy is given.", "Spins at the valence edge: the band's two branches lie 1.1 meV apart. The edge lies 0.008 Å⁻¹ from the zone-boundary point k = (0.5, 0.5, 0), where time reversal makes them meet, and under 1 meV higher than the band there. Near that point they part by 2αk, with a linear coefficient α of 0.07 eV Å along [1 −1 0] and next to nothing across it. The spins turn the opposite way to k as k goes round the point, in Dresselhaus's pattern. Their component along any one axis makes up at most 79% of their squared length, with each direction of k weighted by its splitting squared. The points that are equivalent to it, or nearly, have other axes, and over them all the share is 50%.", "Spins at the conduction edge: the band's two branches lie within 1 meV of each other. Near Γ they part by 2αk, with a linear coefficient α of 0.13 eV Å across [0 0 1] and next to nothing along it. The spins turn the opposite way to k as k goes round the point, in Dresselhaus's pattern. Their component along any one axis makes up at most 50% of their squared length, with each direction of k weighted by its splitting squared."]}, "run_times": {"this_property": ["r²SCAN single point, 2 runs (8 atoms): 5 s (75 k-points) and 8 s (200 k-points) on 4 vCPUs (AMD EPYC).", "r²SCAN single point with band energies, 2 runs (8 atoms, 147 k-points): 9 s (bands at 7 k-points) and 20 s (bands at 71 k-points) on 4 vCPUs (AMD EPYC).", "r²SCAN+SOC single point with band energies (8 atoms, 75 k-points, with a search for the band edges): 70 s on 16 vCPUs (AMD EPYC).", "Together these used 21 vCPU-minutes."]}}